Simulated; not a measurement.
{"formula": "Ba2Cu3O4Cl2", "space_group": "I4/mmm", "property": "sound speeds, the Debye temperature, and rough estimates of the thermal conductivity", "method": {"name": "Christoffel's equation for sound, starting from the crystal as relaxed in rVV10", "program": "VASP 6.6.1", "run_in": "rVV10", "by_quantity": ["Debye temperature, longitudinal speed of sound, transverse speed of sound: rVV10, from the elastic constants"], "in_general": "The elastic constants, from strained cells in the ground state's own method, give the speeds and the Debye temperature. Cahill's model gives the conductivity of a glass, and Slack's formula a rough one for the crystal, with no scattering calculated and the anharmonicity guessed from Poisson's ratio. In our test on 51 measured crystals, with r²SCAN's elastic constants, Slack's was typically off by a factor of 2.6, either way. The ground state's own program gives the stresses. Our own scripts fit the elastic constants to them, and apply the published formulas.", "caveats": ["The ground state's runs didn't search the filling of the open d or f shell, so a state of lower energy, perhaps with a gap, may have been missed."]}, "values": {"longitudinal_sound_speed_of_a_polycrystal_in_km/s": 4.24, "shear_sound_speed_of_a_polycrystal_in_km/s": 2.18, "Debye_mean_of_the_sound_speeds_in_km/s": 2.27, "highest_sound_speed_in_any_direction_in_km/s": 5.93, "lowest_sound_speed_in_any_direction_in_km/s": 1.71, "acoustic_impedance_of_a_polycrystal_in_MRayl": 19.5, "Debye_temperature_from_the_elastic_constants_in_K": 251, "least_lattice_thermal_conductivity_at_300_K_by_Cahill's_model_in_W/(m_K)": 0.62, "lattice_thermal_conductivity_at_300_K_by_Slack's_formula_in_W/(m_K)": null}, "structure": {"cell": {"a": 5.583, "c": 13.862}, "sites": [["Ba", "4e", 0, 0, 0.3586], ["Cu", "2a", 0, 0, 0], ["Cu", "4c", 0, 0.5, 0], ["O", "8h", 0.2461, 0.2461, 0], ["Cl", "4d", 0, 0.5, 0.25]], "relaxed_in": "rVV10", "starting_structure": "a measured one from the Crystallography Open Database"}, "notes_on_the_results": {"notes": ["Sound, from the elastic constants by VASP's rVV10: in a polycrystal 4.24 km/s lengthwise and 2.18 in shear, from a bulk modulus of 53.7 GPa, a shear modulus of 21.9 GPa and a density of 4.61 g/cm³. Its acoustic impedance is 19.5 MRayl.", "The three waves' speeds in km/s are 5.93, 2.32 and 1.71 along a; 2.84, 1.71 and 1.71 along c. Over all directions they range from 1.71 to 5.93.", "Debye temperature: 251 K, from a mean speed of 2.27 km/s, which is over the single crystal's directions and weights the slowest waves most.", "Cahill's model gives 0.62 W/(m K) at 300 K for the conductivity that its lattice would have as a glass, which is roughly the least that it could have.", "In rVV10 it is a metal, whose electrons carry and scatter heat, so Slack's estimate is left out."]}, "run_times": {"this_calculation": ["The learned potential PET-OMat, finite-difference Hessian to precondition DFT's relaxation, 5 runs (11 atoms): 9 to 11 s each on 4 vCPUs (AMD EPYC), summing to 53 s.", "VASP, rVV10 relaxation in a fixed cell for the elastic constants, 5 runs (11 atoms, 11×11×11 k-mesh, spin-polarised): from 20 min to 2.3 h (both of those: 3 steps) on 16 vCPUs, summing to 6.2 h.", "Together these used 99 vCPU-hours."]}}